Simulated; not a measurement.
{"formula": "In2S3", "space_group": "Cmc2_1", "property": "band gap", "method": {"name": "HSE06, without phonons or spin–orbit coupling, but for the values that name the coupling", "program": "dft", "known_error": "In our tests on 150 semiconductors to which it gave 1 to 4 eV, HSE06 missed the measured gap by 0.3 eV on average, and was up to about 1 eV too narrow in ionic ones."}, "notes": ["HSE06's band edges were sought on its k-mesh, at points where the ground state's bands lie at or near their edges, and where its own levels pointed to a narrower gap. So a place that symmetry doesn't fix is usually taken from those bands, and is only rough.", "Coordinates of k are in the reciprocal axes of the conventional cell."], "values": {"band_gap_eV": 2.22, "gap_type": "indirect", "valence_top_at": "near k = (0.19, 0.58, 0.03)", "conduction_bottom_at": "Γ", "least_direct_gap_eV": 2.32, "least_direct_gap_at": "Γ", "band_gap_with_spin_orbit_eV": 2.22}, "measured": ["Measured on In2S3 (I41/amd): band gap 2.12 eV (powder, optical characterisation).", "Measured on In2S3 (I41/amd): band gap 2.1 eV.", "Measured on In2S3 (β, tetragonal, spinel type, I41/amd): smallest direct gap 2.03 eV.", "Measured on In2S3 (β, I41/amd): smallest direct gap 2.03 eV (300 K, optical)."], "structure": {"cell": {"a": 3.947, "b": 18.92, "c": 6.377}, "sites": [["In", "4a", 0, 0.1125, 0], ["In", "4a", 0, 0.3326, 0.0503], ["S", "4a", 0, 0.1019, 0.3769], ["S", "4a", 0, 0.2262, 0.7887], ["S", "4a", 0, 0.4382, 0.3229]], "relaxed_in": "r²SCAN+rVV10", "starting_structure": "a calculated one from the Alexandria database"}, "ground_state": {"method": "r²SCAN+rVV10", "program": "dft", "energy_above_hull_meV_per_atom": 20, "band_gap_eV": 1.72, "magnetic_order": "none"}, "notes_on_the_results": {"notes": ["Spin–orbit coupling doesn't change the gap in r²SCAN on this structure, and so is taken not to change HSE06's.", "The remaining notes are on the crystal's structure and ground state.", "The crystal lies 20 meV per atom above another structure of this formula, a measured one (COD 4000813) in space group I4_1/amd."]}, "run_times": {"this_property": ["HSE06 single point with band energies (10 atoms, 36 k-points, bands at 5 k-points): 25 s on 16 vCPUs (AMD EPYC).", "r²SCAN single point, 2 runs (10 atoms): 7 s (36 k-points) and 15 s (200 k-points) on 4 vCPUs (AMD EPYC).", "r²SCAN single point with band energies, 2 runs (10 atoms, 36 k-points): 11 s (bands at 25 k-points) and 14 s (bands at 63 k-points) on 4 vCPUs (AMD EPYC).", "r²SCAN+SOC single point with band energies (10 atoms, 36 k-points, with a search for the band edges over many further k-points): 29 s on 16 vCPUs (AMD EPYC).", "Together these used 18 vCPU-minutes.", "Of these, the runs added for a study of the band edges with spin–orbit coupling (methods run: r²SCAN, r²SCAN+SOC) used 11 vCPU-minutes.", "A calculation may also rest on runs that weren't added for it."]}}